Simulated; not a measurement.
{"material": "amorphous SiO₂/largely crystalline HfO₂ with an oxide layer of Tm, at 10.9×10¹⁴ cations/cm²", "family": "thinner and thicker dipole layers between amorphous silica and largely crystalline hafnia", "design": {"dopant": "Tm", "codopant": null, "share": 50, "cations": 12}, "added_cations_1e14_per_cm2": {"Tm": 10.88}, "method": "Learned potentials made this structure. NEP89 quenched the two films, and PET-MAD relaxed them, and then, with every mass set to 25 u, melted the middle of the stack at 5000 K, held it at 3200 K for 4.5 ps, cooled it to 1400 K in 9 ps and then to 100 K, and relaxed it. r²SCAN in our DFT code at 500 eV (PAW, Γ point, dipole correction) then relaxed it for up to 12 steps, towards 0.12 eV/Å. Atoms tagged 0 stayed where the potentials put them, and those tagged 2 moved as one body. The undoped stacks' and crystalline oxides' values were calculated beforehand in our DFT code, with the same PAW files. A threshold shift is the vacuum step of a blank, which is the same stack with a layer of HfO₂, less this stack's. The learned potential is poor for open 4f shells, so it melted Lu in place of Tm, and only the DFT relaxation tells the two apart. There Tm is trivalent, with its 4f electrons held in the core, so their levels are left out of the gap. The blank's layer has as many cations as this one. What HSE06 adds to the blank is taken from a blank with eight. No cell was tested for whether bonds still join the silica to the hafnia.", "check_against_measurements": "At this dose the method failed its check. With La, Al and Y, mean shifts from the blank were 0.37 V off, where predicting no shift gives 0.29, though the three came out in the measured order. From the stack with no layer, which wasn't the check's zero, they were 0.20 V off. The measured values were interpolated or scaled from other doses, and the other elements and quantities are unchecked at this one. No measured shift was compared for Tm.", "limits": "There is no silicon channel, gate metal or fixed charge, and the layer was put at the interface by hand. The potentials have no explicit long-range electrostatics. PET-MAD's energies favour large dipoles more than r²SCAN's do, so it probably exaggerates differences between layers. The slab's free faces can set its gap. The melt's height is fixed by an assumed volume for each oxide, which the added thickness mostly repeats.", "note": "This is one small glass. Its step scatters from glass to glass by 0.6 to 1.2 V, depending on the layer, so only the mean of many is a prediction. A state's shares are as our DFT code divides it among the atoms, and another division would give other shares.", "caution": "Some of these results are doubtful; see the notes after them.", "zero_of_the_shifts": "The blank only adds HfO₂ to HfO₂, which should shift nothing, yet its vacuum step lies 0.41 ± 0.05 V from that of the stack with no layer, for an unknown cause. So the zero of these shifts is unsure by about that much, and those from the blank were mostly more negative than the measured ones. This layer's mean shift is negative from the blank and positive from the stack with no layer, so the calculation doesn't show which way it moves a threshold.", "threshold_shift_of_all_cells_V": {"mean": -0.392, "standard_error": 0.08, "cells": 128, "mean_from_the_stack_with_no_layer": 0.018}, "r2SCAN": {"vacuum_step_hafnia_less_silica_eV": -1.956, "slab_gap_eV": 3.326, "highest_filled_state_shares": {"Si": 0.01, "O": 0.94, "Hf": 0.01, "Tm": 0.05}, "lowest_empty_state_shares": {"Si": 0.0, "O": 0.41, "Hf": 0.59, "Tm": 0.0}, "threshold_shift_V": 0.104, "largest_force_left_eV_per_angstrom": 0.048, "dopants": {"Tm": {"effective_coordination_number": 5.2, "oxygen_bond_angstrom": 2.214, "share_of_its_oxygens_on_Si": 0.33, "share_of_its_oxygens_on_Hf": 0.51}}, "Si_O_Si_bridges": 42, "oxygens_on_one_Si": 12, "O_O_bonds": 0}, "structure_from_the_learned_potentials": {"cell_angstrom": [10.5, 10.5, 30.0], "elements": "Si O O O O O O Si O Si O O Si O Si Si O O O O O O O Si O Si Si Si O Si O O Si O Si O O O Si Si O O O O O O Si Si O O O O O O Si Si O O O O O Si Si O O O O Si O Si O Si Hf O O Hf O O Hf Hf Hf O O Hf O O Hf O O O O O O Hf Hf O O Hf O O O O O O O O Hf O O Hf O O Hf Hf O O Hf O O O O O O Hf O Hf O O O Hf O O O Hf Hf Hf Hf O O O O O Hf Hf Tm Tm O O O O Tm Tm O O Tm O Tm Tm O O O Tm O O O O Tm O O O Tm Tm Tm O", "tags": "111010101010111010011001010101100011111010010110000111001101001101000001211112221112221121212212111211121112221221221211222121111212212121212222111111111111111111111111111111", "positions_angstrom": [[6.992, 3.833, 11.351], [3.513, 10.397, 10.85], [10.097, 1.76, 11.696], [4.388, 4.452, 5.91], [0.906, 6.504, 10.974], [7.135, 4.186, 5.842], [4.746, 1.762, 12.171], [8.097, 5.47, 6.218], [7.46, 2.265, 11.663], [2.338, 1.19, 5.654], [6.415, 1.23, 9.643], [5.652, 2.505, 7.287], [5.508, 7.276, 9.444], [6.984, 6.623, 9.68], [10.183, 7.988, 16.103], [0.326, 8.301, 8.279], [8.662, 10.451, 10.312], [5.387, 7.601, 7.887], [7.51, 8.94, 6.82], [6.757, 10.46, 12.044], [2.887, 4.681, 11.228], [2.685, 3.723, 7.622], [7.8, 0.941, 7.411], [0.826, 2.507, 11.027], [9.202, 10.196, 5.265], [7.406, 0.786, 10.848], [0.176, 9.542, 5.596], [1.535, 5.308, 11.864], [9.549, 5.746, 5.517], [3.606, 1.509, 11.056], [9.538, 8.255, 9.271], [5.148, 8.707, 5.625], [6.307, 1.23, 8.059], [0.181, 9.492, 7.211], [1.381, 8.045, 10.812], [4.796, 5.961, 12.582], [0.268, 9.065, 11.387], [4.374, 6.233, 9.908], [7.353, 5.239, 8.918], [5.132, 10.328, 5.882], [5.951, 7.295, 14.665], [1.743, 5.409, 5.682], [5.978, 4.854, 8.123], [0.49, 4.056, 11.674], [0.517, 6.892, 7.489], [3.5, 2.015, 9.455], [4.383, 5.258, 11.197], [0.481, 6.482, 5.915], [0.49, 7.967, 5.129], [2.345, 2.781, 5.196], [3.814, 0.568, 5.336], [5.283, 8.554, 10.403], [1.63, 8.43, 9.249], [0.986, 2.536, 9.391], [2.765, 4.144, 6.052], [6.256, 7.944, 6.557], [7.867, 4.193, 10.034], [2.795, 8.061, 11.614], [8.501, 5.274, 7.793], [4.663, 8.925, 12.914], [6.557, 0.323, 5.219], [7.849, 10.387, 6.15], [4.107, 9.049, 11.426], [8.3, 8.202, 11.762], [1.267, 0.123, 5.024], [2.199, 2.003, 11.705], [5.297, 0.058, 7.507], [2.272, 2.344, 8.367], [1.971, 1.234, 7.237], [5.749, 4.013, 6.733], [7.004, 6.656, 5.938], [9.243, 8.961, 10.742], [9.818, 2.182, 24.54], [2.492, 9.079, 19.142], [5.139, 9.918, 20.093], [9.032, 5.653, 20.568], [7.113, 9.878, 18.405], [3.42, 3.931, 24.967], [1.977, 7.43, 23.445], [4.568, 5.679, 24.533], [3.157, 2.224, 20.686], [4.511, 10.45, 17.372], [2.243, 7.504, 21.329], [9.816, 5.681, 24.549], [5.818, 5.68, 22.948], [5.86, 0.429, 24.915], [9.024, 2.285, 20.98], [10.321, 7.187, 20.981], [8.668, 7.432, 24.976], [7.67, 1.855, 19.483], [8.671, 0.438, 24.975], [8.577, 0.296, 21.36], [8.669, 3.93, 24.971], [4.567, 9.177, 24.539], [9.417, 8.935, 21.345], [0.567, 9.175, 22.964], [7.575, 3.881, 21.25], [6.395, 3.742, 19.477], [5.072, 2.199, 20.138], [0.611, 3.933, 24.914], [2.526, 6.24, 19.143], [2.582, 4.034, 21.35], [1.993, 4.498, 17.174], [3.095, 9.178, 23.151], [7.82, 7.627, 21.182], [10.217, 1.629, 19.516], [6.258, 1.324, 13.61], [8.347, 2.183, 23.152], [0.611, 0.431, 24.914], [7.233, 7.432, 23.442], [10.109, 3.993, 20.626], [3.42, 7.429, 24.966], [9.818, 9.181, 24.551], [0.967, 7.541, 19.267], [8.346, 9.184, 23.164], [3.092, 5.68, 23.15], [5.701, 0.811, 18.696], [0.574, 2.18, 22.958], [2.509, 0.401, 21.368], [4.742, 7.431, 20.848], [0.566, 5.684, 22.962], [3.098, 2.178, 23.157], [5.861, 3.936, 24.914], [3.491, 9.148, 20.879], [3.42, 0.428, 24.97], [2.594, 9.666, 17.091], [6.129, 2.722, 17.746], [10.196, 5.96, 18.844], [9.052, 0.947, 16.797], [7.234, 0.433, 23.447], [0.932, 8.217, 17.255], [8.345, 5.683, 23.161], [5.86, 7.426, 24.91], [3.501, 5.839, 20.836], [7.231, 3.933, 23.442], [8.978, 0.334, 18.611], [4.566, 2.18, 24.546], [9.994, 9.24, 19.452], [5.82, 2.186, 22.963], [4.736, 4.861, 19.494], [0.61, 7.432, 24.923], [5.821, 9.176, 22.957], [1.982, 3.929, 23.441], [1.983, 0.429, 23.443], [0.619, 3.601, 18.581], [5.876, 5.003, 14.4], [8.26, 1.741, 14.245], [1.824, 5.792, 13.379], [2.326, 2.331, 19.04], [1.568, 0.558, 16.317], [3.839, 5.568, 17.51], [7.726, 2.787, 16.201], [7.387, 4.847, 15.825], [5.863, 2.856, 14.76], [3.643, 7.2, 14.002], [6.378, 10.162, 14.71], [5.681, 8.733, 16.251], [6.784, 8.602, 13.161], [5.456, 4.064, 10.953], [7.552, 5.498, 19.15], [8.744, 7.956, 16.872], [10.354, 0.777, 15.148], [0.218, 3.035, 14.588], [5.369, 7.275, 17.812], [3.88, 5.507, 15.358], [7.479, 4.512, 12.722], [1.261, 4.766, 15.262], [10.301, 9.138, 14.996], [9.406, 3.721, 17.3], [3.522, 8.493, 15.771], [6.295, 8.018, 19.538], [8.703, 5.772, 17.141], [9.308, 3.153, 13.04], [10.391, 6.38, 15.7]]}, "structure_after_r2SCAN": {"cell_angstrom": [10.5, 10.5, 30.0], "elements": "Si O O O O O O Si O Si O O Si O Si Si O O O O O O O Si O Si Si Si O Si O O Si O Si O O O Si Si O O O O O O Si Si O O O O O O Si Si O O O O O Si Si O O O O Si O Si O Si Hf O O Hf O O Hf Hf Hf O O Hf O O Hf O O O O O O Hf Hf O O Hf O O O O O O O O Hf O O Hf O O Hf Hf O O Hf O O O O O O Hf O Hf O O O Hf O O O Hf Hf Hf Hf O O O O O Hf Hf Tm Tm O O O O Tm Tm O O Tm O Tm Tm O O O Tm O O O O Tm O O O Tm Tm Tm O", "tags": "111010101010111010011001010101100011111010010110000111001101001101000001211112221112221121212212111211121112221221221211222121111212212121212222111111111111111111111111111111", "positions_angstrom": [[6.886, 3.807, 11.314], [3.442, 10.375, 10.813], [10.024, 1.754, 11.668], [4.388, 4.452, 5.91], [0.838, 6.504, 10.874], [7.135, 4.186, 5.842], [4.679, 1.732, 12.141], [8.097, 5.47, 6.218], [7.389, 2.256, 11.644], [2.338, 1.19, 5.654], [6.387, 1.207, 9.642], [5.652, 2.505, 7.287], [5.489, 7.261, 9.438], [6.962, 6.61, 9.693], [10.027, 7.962, 16.049], [0.326, 8.301, 8.279], [8.626, 10.429, 10.304], [5.387, 7.601, 7.887], [7.51, 8.94, 6.82], [6.73, 10.434, 12.043], [2.794, 4.664, 11.125], [2.685, 3.723, 7.622], [7.8, 0.941, 7.411], [0.76, 2.484, 10.989], [9.202, 10.196, 5.265], [7.375, 0.766, 10.847], [0.176, 9.542, 5.596], [1.447, 5.3, 11.762], [9.549, 5.746, 5.517], [3.541, 1.486, 11.03], [9.532, 8.247, 9.263], [5.148, 8.707, 5.625], [6.307, 1.23, 8.059], [0.181, 9.492, 7.211], [1.34, 8.043, 10.786], [4.672, 5.923, 12.526], [0.236, 9.058, 11.387], [4.331, 6.229, 9.859], [7.35, 5.237, 8.918], [5.132, 10.328, 5.882], [5.755, 7.275, 14.623], [1.743, 5.409, 5.682], [5.978, 4.854, 8.123], [0.41, 4.043, 11.608], [0.517, 6.892, 7.489], [3.487, 2.013, 9.447], [4.295, 5.231, 11.124], [0.481, 6.482, 5.915], [0.49, 7.967, 5.129], [2.345, 2.781, 5.196], [3.814, 0.568, 5.336], [5.255, 8.535, 10.405], [1.626, 8.46, 9.242], [0.958, 2.519, 9.36], [2.765, 4.144, 6.052], [6.256, 7.944, 6.557], [7.818, 4.17, 10.037], [2.751, 8.034, 11.599], [8.501, 5.274, 7.793], [4.602, 8.935, 12.884], [6.557, 0.323, 5.219], [7.849, 10.387, 6.15], [4.056, 9.039, 11.392], [8.273, 8.177, 11.743], [1.267, 0.123, 5.024], [2.132, 1.981, 11.672], [5.297, 0.058, 7.507], [2.272, 2.344, 8.367], [1.971, 1.234, 7.237], [5.749, 4.013, 6.733], [7.004, 6.656, 5.938], [9.215, 8.944, 10.73], [9.61, 2.161, 24.487], [2.298, 9.05, 19.093], [4.923, 9.894, 20.038], [8.832, 5.633, 20.516], [6.907, 9.84, 18.358], [3.212, 3.91, 24.914], [1.77, 7.409, 23.392], [4.36, 5.658, 24.48], [2.971, 2.206, 20.653], [4.31, 10.443, 17.331], [2.026, 7.484, 21.281], [9.608, 5.66, 24.496], [5.61, 5.659, 22.895], [5.652, 0.408, 24.861], [8.804, 2.252, 20.909], [10.108, 7.175, 20.937], [8.46, 7.412, 24.922], [7.46, 1.81, 19.421], [8.464, 0.417, 24.922], [8.351, 0.276, 21.328], [8.461, 3.909, 24.917], [4.359, 9.156, 24.486], [9.202, 8.912, 21.288], [0.36, 9.154, 22.91], [7.356, 3.853, 21.197], [6.191, 3.719, 19.42], [4.884, 2.183, 20.1], [0.403, 3.912, 24.86], [2.326, 6.222, 19.093], [2.37, 4.013, 21.305], [1.797, 4.502, 17.138], [2.888, 9.157, 23.098], [7.607, 7.599, 21.151], [10.0, 1.598, 19.46], [6.158, 1.295, 13.584], [8.139, 2.162, 23.098], [0.404, 0.41, 24.86], [7.025, 7.411, 23.388], [9.886, 3.963, 20.586], [3.212, 7.408, 24.912], [9.611, 9.16, 24.497], [0.764, 7.525, 19.216], [8.138, 9.163, 23.111], [2.884, 5.659, 23.097], [5.505, 0.787, 18.658], [0.366, 2.159, 22.904], [2.316, 0.382, 21.323], [4.529, 7.41, 20.8], [0.358, 5.663, 22.908], [2.89, 2.158, 23.103], [5.653, 3.915, 24.86], [3.282, 9.124, 20.825], [3.212, 0.407, 24.916], [2.407, 9.643, 17.046], [5.925, 2.711, 17.705], [10.015, 5.92, 18.815], [8.845, 0.916, 16.736], [7.026, 0.412, 23.394], [0.764, 8.188, 17.208], [8.137, 5.662, 23.107], [5.652, 7.405, 24.856], [3.289, 5.822, 20.78], [7.023, 3.912, 23.388], [8.774, 0.298, 18.536], [4.359, 2.159, 24.493], [9.798, 9.225, 19.411], [5.613, 2.165, 22.91], [4.538, 4.839, 19.47], [0.402, 7.411, 24.87], [5.613, 9.155, 22.903], [1.774, 3.908, 23.388], [1.775, 0.408, 23.389], [0.423, 3.591, 18.541], [5.692, 4.975, 14.354], [8.143, 1.759, 14.206], [1.711, 5.8, 13.274], [2.139, 2.311, 19.016], [1.35, 0.53, 16.328], [3.65, 5.548, 17.451], [7.543, 2.767, 16.164], [7.167, 4.841, 15.822], [5.722, 2.818, 14.732], [3.5, 7.224, 13.906], [6.287, 10.138, 14.684], [5.474, 8.74, 16.199], [6.729, 8.562, 13.144], [5.361, 4.027, 10.883], [7.343, 5.516, 19.104], [8.605, 7.936, 16.849], [10.178, 0.778, 15.088], [0.091, 3.037, 14.552], [5.135, 7.27, 17.761], [3.661, 5.48, 15.284], [7.319, 4.499, 12.701], [1.187, 4.758, 15.177], [10.123, 9.117, 14.945], [9.201, 3.702, 17.284], [3.328, 8.507, 15.686], [6.092, 7.975, 19.48], [8.532, 5.752, 17.098], [9.206, 3.181, 12.979], [10.24, 6.362, 15.63]]}, "notes_on_the_results": {"known_limit": "Where our DFT code holds a lanthanide's 4f shell in the core, it uses pslibrary's PAW files with an added f projector. That projector was set by agreement with VASP, so a repeat in VASP isn't wholly independent. "}, "run_times": ["melt and quench of 2 cells with the learned potential PET-MAD, 64 runs (174 atoms): 3,238 to 5,021 s each on 4 vCPUs (AMD EPYC).", "r²SCAN relaxation in our DFT code, 128 runs (174 atoms): 156 to 1,093 s each on 16 vCPUs (AMD EPYC, Intel Xeon).", "HSE06 single point in our DFT code, 4 runs (174 atoms): 609 to 1,750 s each on 16 vCPUs (AMD EPYC, Intel Xeon)."]}